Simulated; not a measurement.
{"formula": "Ca3Ga2Ge4O14", "space_group": "C2", "property": "large polarons", "method": {"name": "r²SCAN, by Fröhlich's model and Feynman's solution of it, from the band masses, the Born charges and the vibrations at Γ", "program": "dft", "known_error": "In our tests on six simple semiconductors and halides, the electrons' coupling lay within 20% of the value that follows from measurements in five (listed by Devreese, arXiv:cond-mat/0004497) and was half of it in CuCl (whose measured phonon we took from memory), and holes, edges of d or f bands and compounds of Pb, Bi or Po weren't tested."}, "notes": ["Masses are in electron masses, at the polar phonons' energy from each band edge, and α is the Fröhlich coupling. The model leaves out short-range forces, which can trap a carrier whatever its α.", "Here k is in the reciprocal vectors of the cell that is given.", "The remaining notes are on the crystal's structure and ground state.", "The gap in r²SCAN is typically 20 to 30% too narrow, by our tests."], "caution": "Some of these results are doubtful; see the notes after them.", "structure": {"cell": {"a": 13.868, "b": 8.166, "c": 4.97, "beta": 91.39}, "sites": [["Ca", "2a", 0, 0, 0], ["Ca", "4c", 0.2137, 0.3821, 0.9998], ["Ga", "4c", 0.1141, 0.7143, 0.4829], ["Ge", "2a", 0, 0.5912, 0], ["Ge", "2b", 0, 0.345, 0.5], ["Ge", "4c", 0.1688, 0.0919, 0.4663], ["O", "4c", 0.0351, 0.7608, 0.7634], ["O", "4c", 0.0681, 0.4384, 0.7556], ["O", "4c", 0.0713, 0.2045, 0.3127], ["O", "4c", 0.1095, 0.5579, 0.2168], ["O", "4c", 0.1539, 0.9033, 0.2997], ["O", "4c", 0.1651, 0.089, 0.8101], ["O", "4c", 0.2308, 0.6812, 0.6817]], "relaxed_in": "r²SCAN", "starting_structure": "a calculated one from the Materials Project"}, "values": {"electron_frohlich_coupling": 3.06, "electron_polaron_binding_meV": 140, "electron_polaron_mass_m_e": 0.74, "hole_frohlich_coupling": null, "hole_polaron_binding_meV": null, "hole_polaron_mass_m_e": null, "mean_longitudinal_polar_phonon_meV": 44}, "ground_state": {"method": "r²SCAN", "program": "dft", "energy_above_hull_meV_per_atom": 31, "magnetic_order": "none"}, "notes_on_the_results": {"notes": ["ε∞ is 3.32 and ε₀ is too large to be sure of, and 1/ε∞ − 1/ε₀, as a mean over directions, is 0.255. The longitudinal polar modes that screen most lie between 13 and 104 meV. One mean stands for them only roughly.", "Electrons, at Γ: the conductivity mass is 0.39, and α uses ⟨√m⟩² = 0.39. Summed over the polar modes, α is 3.06, and with a mean phonon of 44 meV the length √(ħ/2mω) is 15.0 Å. The polaron is bound by 140 meV, and its mass is 0.74.", "Holes, at the zone-boundary point k = (0, 0, 0.5): the conductivity mass is 6.4, and α uses ⟨√m⟩² = 7.2. Summed over the polar modes, α is 13.33, and with a mean phonon of 43 meV the length √(ħ/2mω) is 3.5 Å. The polaron is bound by 938 meV, and its mass is 5400. With the band's anisotropy, the coupling is taken to add to the polaron's mass as α = 15.15 would in a round band. By direction and band, the masses run from about 3.2 to 14 or more, so one mass stands for them only roughly. The polaron's binding and mass are unsure, since so strongly coupled a carrier may well trap itself and hop, which a large polaron's model doesn't describe. None of these numbers for the holes counts as a value, since in r²SCAN another valley at Γ, or a flat stretch of the band, lies within 0.05 eV of their edge, and the model leaves that out."]}, "run_times": {"this_property": ["r²SCAN DFPT Γ-point phonons, permittivity and Born charges with their ground state (23 atoms, 36 k-points, further k-points of its own for the field's response): 66 s on 16 vCPUs (AMD EPYC).", "r²SCAN single point with band energies, 2 runs (23 atoms, 36 k-points, bands at 105 k-points): 42 s each on 16 vCPUs (Intel Xeon).", "r²SCAN single point with band energies, 2 runs (23 atoms, 36 k-points, bands at 5 k-points): 13 to 19 s each on 4 vCPUs (AMD EPYC).", "Together these used 42 vCPU-minutes."]}}